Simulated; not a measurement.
{"formula": "RbCuPtSe3", "space_group": "P2_1/m", "property": "relaxed structure and formation energy", "method": {"name": "r²SCAN+rVV10", "program": "dft"}, "notes": ["A learned potential took the relaxation's first steps, and DFT finished it. No distortion of lower symmetry was looked for, except any that an order of spins or orbitals brings, so the crystal may be unstable against one.", "The values with spin–orbit coupling rest on a further run, with no atom moved. All the others leave it out.", "The hull is built from a list of measured and predicted phases of these elements, in the same method. Most of those were relaxed by a learned potential and then loosely by DFT, which in a few left the potential's cell as it was.", "In our tests the cohesive energies of 22 transition metals missed by 0.4 eV per atom on average, and a compound carries its elements' errors in proportion.", "A label such as Se1 counts that element's sites, in the structure's order.", "The formation energy is relative to bcc Rb, fcc Cu, fcc Pt and trigonal Se.", "Our list of phases has no other structure of this formula, so none was compared.", "r²SCAN+rVV10 puts Cu's and Ag's filled d levels too high, so such a compound's gap is typically 0.6 to 1.1 eV too narrow, and can close."], "caution": "Some of these results are doubtful; see the notes after them.", "structure": {"cell": {"a": 7.96, "b": 3.892, "c": 10.046, "beta": 111.33}, "sites": [["Rb", "2e", 0.2452, 0.25, 0.1978], ["Cu", "2e", 0.4334, 0.25, 0.9191], ["Pt", "2e", 0.836, 0.25, 0.35], ["Se", "2e", 0.3753, 0.25, 0.6623], ["Se", "2e", 0.7545, 0.25, 0.0812], ["Se", "2e", 0.9483, 0.25, 0.6171]], "relaxed_in": "r²SCAN+rVV10", "before_relaxation": {"source": "a calculated one from the Open Quantum Materials Database", "space_group": "P2_1/m", "cell": {"a": 8.142, "b": 3.95, "c": 10.086, "beta": 110.93}, "sites": [["Rb", "2e", 0.248, 0.25, 0.1994], ["Cu", "2e", 0.4349, 0.25, 0.9169], ["Pt", "2e", 0.8342, 0.25, 0.3514], ["Se", "2e", 0.372, 0.25, 0.6586], ["Se", "2e", 0.7497, 0.25, 0.0817], ["Se", "2e", 0.9559, 0.25, 0.6191]]}}, "values": {"formation_energy_eV_per_atom": -0.613, "energy_above_hull_meV_per_atom": 45, "cohesive_energy_eV_per_atom": 3.81, "band_gap_eV": 0.0, "states_at_fermi_level_per_eV_per_atom": 0.27, "unenhanced_sommerfeld_coefficient_mJ_per_K2_per_mol_of_atoms": 0.63, "density_g_per_cm3": 6.66, "volume_Å3_per_atom": 24.15, "magnetic_order": "none", "formation_energy_with_spin_orbit_eV_per_atom": -0.609, "band_gap_with_spin_orbit_eV": 0.0, "states_at_fermi_level_with_spin_orbit_per_eV_per_atom": 0.26, "dimensions_of_bonding": 3, "is_polar": false, "nearest_neighbours_Å": {"Cu–Se": 2.45, "Pt–Se": 2.5, "Rb–Se": 3.41}, "neighbours": {"Rb": "7 Se at 3.41 to 3.65 Å and 3 Cu (1 at 3.62 and 2 at 3.73 Å)", "Cu": "4 Se (3 at 2.45 and 1 at 2.48 Å) and 2 Cu at 2.51 Å [CuSe₄, with angles of 97, 105, 116 and 119°]", "Pt": "6 Se (1 at 2.50, 3 at 2.54 and 2 at 2.55 Å) [PtSe₆ octahedron, angles 80 to 100°]", "Se1": "1 Cu at 2.45 Å, 2 Pt at 2.55 Å and 2 Rb at 3.43 Å", "Se2": "3 Cu (2 at 2.45 and 1 at 2.48 Å), 1 Pt at 2.54 Å and 3 Rb (2 at 3.41 and 1 at 3.65 Å)", "Se3": "3 Pt (1 at 2.50 and 2 at 2.54 Å) and 2 Rb at 3.42 Å"}, "shortest_distances_of_other_pairs_Å": {"Cu–Pt": 3.39, "Pt–Pt": 3.74, "Rb–Rb": 3.89}, "lowest_mixture_of_other_formulas": [{"formula": "RbCu2Se2", "space_group": "I4/mmm", "share_of_atoms": 0.417, "formation_energy_eV_per_atom": -0.65, "structure_is_by_analogy": true}, {"formula": "RbPt2Se3", "space_group": "R-3m", "share_of_atoms": 0.3, "formation_energy_eV_per_atom": -0.727, "structure_is_from": "the Materials Project"}, {"formula": "PtSe2", "space_group": "P-3m1", "share_of_atoms": 0.2, "formation_energy_eV_per_atom": -0.443, "structure_is_from": "the Materials Project"}, {"formula": "Rb2Se3", "space_group": "Cmc2_1", "share_of_atoms": 0.083, "formation_energy_eV_per_atom": -0.967, "structure_is_from": "the Materials Project"}], "energy_above_that_mixture_meV_per_atom": 45}, "notes_on_the_results": {"notes": ["The states at the Fermi level are averaged over about 0.1 eV. Its bands overlap so little that this average may be what gives it most of them, so they and the Sommerfeld coefficient are only rough.", "Through its 4 Se, Cu shares edges with 2 Cu and 2 Pt, and corners with 2 Cu (Cu–Se–Cu 105°) and 1 Pt. Through its 6 Se, Pt shares edges with 2 Cu and 4 Pt, and a corner with 1 Cu. That count leaves out Rb.", "No lower state came from starting with parallel spins.", "It has no gap, as the valence and conduction bands overlap, by at least 0.15 eV.", "With spin–orbit coupling it has no gap, as the valence and conduction bands overlap by at least 0.14 eV. Without it there is none, as they overlap by at least 0.15 eV. The two overlaps come from different k-points, so a change in them needn't all be the coupling's."], "on_the_method": {"known_error": "On compounds with a large volume per atom in our tests, it missed measured formation enthalpies by 0.06 eV per atom and volumes by 1.7% on average. Its competing phases and elements may have used any of our builds. Put on one zero, their energies agreed within 0.13 meV per atom in nine of ten, but about one magnetic run in fifty ended in another state."}}, "run_times": {"relaxation_and_ground_state": ["The learned potential PET-MAD, first guess at the structure, which DFT may not use (12 atoms): 8 s on 4 vCPUs (AMD EPYC).", "r²SCAN+rVV10 single point (12 atoms, 36 k-points, spin-polarised): 45 s on 4 vCPUs (Intel Xeon).", "r²SCAN+rVV10 single point, 4 runs (12 atoms): from 8 s (120 k-points, light settings) to 18 s (120 k-points, spin-polarised, light settings) on 16 vCPUs (Intel Xeon), summing to 55 s.", "r²SCAN+rVV10 relaxation (12 atoms, 120 k-points, 6 steps): 29 s on 16 vCPUs (Intel Xeon).", "r²SCAN+rVV10 single point with band energies, 2 runs (12 atoms, 160 k-points): 13 s (bands at 20 k-points) and 21 s (bands at 251 k-points) on 16 vCPUs (Intel Xeon).", "r²SCAN+rVV10 single point with density of states (12 atoms, 70 k-points, 560-point k-mesh for the density of states): 89 s on 16 vCPUs (Intel Xeon).", "r²SCAN+rVV10+SOC single point with density of states (12 atoms, 70 k-points, 560-point k-mesh for the density of states): 1.8 min on 16 vCPUs (Intel Xeon).", "r²SCAN+rVV10+SOC single point with band energies (12 atoms, 70 k-points, bands at 15 k-points): 27 s on 16 vCPUs (Intel Xeon).", "Together these used 95 vCPU-minutes."]}}